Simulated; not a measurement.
{"formula": "Ra2CdOsO6", "space_group": "Fm-3m", "property": "relaxed structure and formation energy", "method": {"name": "r²SCAN", "program": "dft", "known_error": "On oxides and halides in our tests, it missed measured formation enthalpies by 0.07 eV per atom and volumes by 1% on average."}, "notes": ["A learned potential took the relaxation's first steps, and DFT finished it. No distortion of lower symmetry was looked for, except any that an order of spins or orbitals brings, so the crystal may be unstable against one.", "The values with spin–orbit coupling rest on a further run, with no atom moved and the spins started along c. All the others leave it out.", "The hull is built from a list of measured and predicted phases of these elements, in the same method. Most of those were relaxed by a learned potential and then loosely by DFT, which in a few left the potential's cell as it was.", "In our tests the cohesive energies of 22 transition metals missed by 0.4 eV per atom on average, and a compound carries its elements' errors in proportion.", "The states at the Fermi level are averaged over about 0.1 eV.", "The formation energy is relative to bcc Ra, hcp Cd, hcp Os and O₂ molecules.", "Our list of phases has no other structure of this formula, so none was compared.", "Nearly all the compounds of Ra from which the hull is built are copies of like elements' compounds, so a missing competing phase is likelier than usual.", "Radium has no stable isotope, so this crystal is radioactive.", "Without a U, r²SCAN can turn an insulating oxide or halide with moments into a metal.", "The magnetic orders were compared without spin–orbit coupling, which is strong on Os, and can change which is lowest.", "r²SCAN can give a metal moments that are too large, or that the real one lacks, and can choose the wrong order."], "caution": "Some of these results are doubtful; see the notes after them.", "values": {"formation_energy_eV_per_atom": -2.022, "energy_above_hull_meV_per_atom": 0, "cohesive_energy_eV_per_atom": 4.94, "band_gap_eV": 0.0, "states_at_fermi_level_per_eV_per_atom": 0.51, "unenhanced_sommerfeld_coefficient_mJ_per_K2_per_mol_of_atoms": 1.21, "density_g_per_cm3": 9.45, "volume_Å3_per_atom": 14.95, "magnetic_order": "antiferromagnetic", "kind_of_order_is_decided_in_this_method": false, "net_moment_μB_per_formula_unit": 0.0, "formation_energy_with_spin_orbit_eV_per_atom": -2.025, "band_gap_with_spin_orbit_eV": 0.0, "states_at_fermi_level_with_spin_orbit_per_eV_per_atom": 0.43, "dimensions_of_bonding": 3, "is_polar": false, "nearest_neighbours_Å": {"Os–O": 1.93, "Cd–O": 2.28, "Ra–O": 2.98}, "neighbours": {"Ra": "12 O at 2.98 Å [RaO₁₂ cuboctahedron]", "Cd": "6 O at 2.28 Å [CdO₆ octahedron]", "Os": "6 O at 1.93 Å [OsO₆ octahedron]", "O": "1 Os at 1.93 Å, 1 Cd at 2.28 Å (Os–O–Cd 180°) and 4 Ra at 2.98 Å"}, "shortest_distances_of_other_pairs_Å": {"Ra–Cd": 3.65, "Ra–Os": 3.65}, "lowest_mixture_of_other_formulas": [{"formula": "Ra11Os4O24", "space_group": "I4_1/a", "share_of_atoms": 0.433, "formation_energy_eV_per_atom": -2.256, "structure_is_by_analogy": true}, {"formula": "Ra3Os2O9", "space_group": "R-3m", "share_of_atoms": 0.363, "formation_energy_eV_per_atom": -2.051, "structure_is_by_analogy": true}, {"formula": "CdO", "space_group": "Fm-3m", "share_of_atoms": 0.2, "formation_energy_eV_per_atom": -1.257, "structure_is_from": "the Materials Project"}, {"formula": "Os", "share_of_atoms": 0.004}], "energy_above_that_mixture_meV_per_atom": -48}, "structure": {"cell": {"a": 8.424}, "sites": [["Ra", "8c", 0.25, 0.25, 0.25], ["Cd", "4a", 0, 0, 0], ["Os", "4b", 0.5, 0.5, 0.5], ["O", "24e", 0.271, 0, 0]], "relaxed_in": "r²SCAN", "before_relaxation": {"source": "a guess, made by putting other elements into another crystal's structure, with its cell estimated from like compounds, by learned potentials and a fit to DFT's volumes", "space_group": "Fm-3m", "cell": {"a": 8.444}, "sites": [["Ra", "8c", 0.25, 0.25, 0.25], ["Cd", "4a", 0, 0, 0], ["Os", "4b", 0.5, 0.5, 0.5], ["O", "24e", 0.2693, 0, 0]]}}, "notes_on_the_results": {"notes": ["Through its 12 O, Ra shares faces with 6 Ra, 4 Cd and 4 Os, and corners with 12 Ra. Through its 6 O, Cd shares faces with 8 Ra, and corners with 6 Os. Through its 6 O, Os shares faces with 8 Ra, and corners with 6 Cd.", "The relaxed crystal is itself among the listed phases, one built by analogy with a form of Ba₂CdOsO₆.", "The magnetic order is undecided, since the lowest states are too close to rank with confidence.", "The Os ions lie on a symmetry axis and, by a rough count from the net moment, may have their d level partly filled. Uniform strains that split it led to no clearly lower state, but no run started from a Jahn–Teller distortion that alternates from ion to ion. So r²SCAN could have missed a gap that needs such a distortion, or an order of the orbitals or charges.", "In its magnetic order, a distortion shifts atoms by up to 0.01 Å, which is averaged out in the structure that is given."]}, "run_times": {"relaxation_and_ground_state": ["The learned potential PET-MAD, first guess at the structure, which DFT may not use (10 atoms): 9 s on 4 vCPUs (AMD EPYC).", "r²SCAN single point, 14 runs: from 8 s (10 atoms, 5×5×5 k-mesh, light settings) to 68 s (20 atoms, 64 k-points, spin-polarised, light settings) on 4 vCPUs (Intel Xeon), summing to 8.8 min.", "r²SCAN single point, 3 runs (20 atoms, spin-polarised): from 24 s (49 k-points, light settings) to 34 s (432 k-points) on 16 vCPUs (Intel Xeon), summing to 85 s.", "r²SCAN relaxation, 2 runs (spin-polarised): 31 s (10 atoms, 7×7×7 k-mesh, 5 steps) and 2.1 min (20 atoms, 196 k-points, 6 steps) on 16 vCPUs (Intel Xeon).", "r²SCAN single point with band energies (20 atoms, 432 k-points, bands at 98 k-points, spin-polarised): 75 s on 16 vCPUs (Intel Xeon).", "r²SCAN single point with density of states (20 atoms, 64 k-points, 512-point k-mesh for the density of states, spin-polarised): 29 s on 16 vCPUs (Intel Xeon).", "r²SCAN+SOC single point with density of states (20 atoms, 64 k-points, 512-point k-mesh for the density of states): 18 min on 16 vCPUs (Intel Xeon).", "Together these used 7.0 vCPU-hours."]}}